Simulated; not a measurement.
{"formula": "Ba3Au4Sn4", "space_group": "Immm", "property": "optical response and colour of a metal", "method": {"name": "r²SCAN", "program": "dft", "known_error": "In our tests on 21 metals, its reflectance near 633 nm missed the measured one by 4 percentage points in the median, but by 19 to 28 in copper, TiN and AuAl₂, and in an earlier test by 38 in VN."}, "notes": ["The spectrum is that of independent particles, without local fields or spin–orbit coupling. The free electrons' damping isn't calculated, but taken as 0.1 eV. The transitions between bands are smeared by 0.1 eV, and their lifetimes, which would smooth peaks and dips, are left out.", "A reflectance is a flat surface's at normal incidence, and the colour is that of its mirror reflection in daylight. They and ε are means over polarisations. The film is free-standing and has that mean ε, and the sunlight is AM1.5G. The sphere is far smaller than the wavelength, and a value for a range is a mean over photon energy.", "r²SCAN puts the filled d bands of Au too high, so any transitions from them begin too low, in a true metal by some tenths of an eV.", "The lowest plasmon is taken as the first energy at which ε₁ rises through zero with an ε₂ under 2, or under 5 if that zero is sharp. The strongest peak of energy loss can lie far higher. Over 8 eV ε₁ often grazes zero, so the plasmon can be many eV wide, and another zero could have counted. Its energy hasn't been tested against measurement."], "values": {"unscreened_plasma_energy_of_free_electrons_eV": 3.41, "least_unscreened_plasma_energy_over_polarisations_eV": 2.01, "polarisation_of_plasmon_and_onset": "along b", "lowest_plasmon_eV": 10.66, "interband_onset_eV": null, "reflectance_percent": {"450 nm": 41, "550 nm": 49, "633 nm": 56, "650 nm": 57}, "permittivity_at_633_nm": {"ε1": -5.3, "ε2": 12}, "interband_ε2": {"0.5 eV": 45, "0.75 eV": 45, "1 eV": 31, "1.25 eV": 25, "1.5 eV": 21, "2 eV": 12, "3 eV": 7.3, "5 eV": 6.2}, "plasmonic_quality_−ε1/ε2_at_633_nm": 0.42, "colour_CIELAB": {"L*": 76, "a*": 2, "b*": 10, "C*": 10}, "sunlight_absorbed_by_an_opaque_piece_percent": 43, "daylight_through_a_10_nm_film_percent": 39, "width_of_hyperbolic_range_eV": 0.0, "absorption_of_a_small_sphere_in_water_um2_per_um3": {"400 to 700 nm": 26, "700 to 1350 nm": 6.7}, "mean_interband_ε2_from_800_to_2500_nm": 33}, "structure": {"cell": {"a": 4.784, "b": 4.784, "c": 28.102}, "sites": [["Ba", "2a", 0, 0, 0], ["Ba", "4j", 0.5, 0, 0.3526], ["Au", "4i", 0, 0, 0.4497], ["Au", "4j", 0.5, 0, 0.1954], ["Sn", "4i", 0, 0, 0.2503], ["Sn", "4j", 0.5, 0, 0.0974]], "relaxed_in": "r²SCAN", "starting_structure": "a calculated one from the Alexandria database"}, "ground_state": {"method": "r²SCAN", "program": "dft", "energy_above_hull_meV_per_atom": 35, "magnetic_order": "none"}, "notes_on_the_results": {"notes": ["The free electrons' plasma energy is 3.41 eV (3.7 along a, 4.1 along b and 2.0 along c). The plasmon is given for light polarised along b, where the crystal conducts best. With the transitions between bands, the lowest plasmon lies at 10.66 eV, where that polarisation's ε₁ rises through zero and ε₂, with the free electrons' part, is 0.94.", "For light polarised along b, the ε₂ of the transitions between bands is already over 1 at 0.3 eV, the lowest energy that is looked at, so no onset is given. A clear window, in which it stays under 1 just above the plasmon, is looked for only where the plasmon lies under 5 eV.", "At 633 nm, by axis, ε is −3.7 + 7.9i along a, −10 + 14i along b and −1.8 + 15i along c. Depending on the polarisation, it reflects 51% along a, 66% along b and 52% along c, a contrast of 15 points.", "The absorption of a small sphere of it in water has no strong, clear peak between 0.5 and 5 eV, but rises to 74 μm² per μm³ by 5 eV. The sphere's plasmon needs ε₁ near −3.5 and a small ε₂.", "From 2.24 eV to 5.31 eV, ε₁ is negative for one polarisation and positive for another, and that is the widest of several such stretches. But to count as hyperbolic it has to be larger in size than ε₂ in both, and no such range is 0.05 eV wide. Within that stretch it comes nearest at 4.60 eV, where ε is 2.2 + 6.4i along a, −0.93 + 5.4i along b and −3.8 + 10i along c."]}, "run_times": {"this_property": ["r²SCAN single point with independent-particle optics (11 atoms, 200 k-points, 185 bands, k·p interpolation between the k-points): 3.6 min on 4 vCPUs (AMD EPYC)."]}}